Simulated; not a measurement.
{"series": "Ru(EtCp)(dmpd)* + O* → Ru(cyclo[C(CHCH3)CHCHCHCH])(dmpd)* + OH* (dmpd is 2,4-dimethylpentadienyl, C7H11) (EtCp is ethylcyclopentadienyl, C7H9) on Ru(0001)", "what_changes": "the layer that covers the face", "about": "These values are gathered from the members' own records, and the series may have further members that aren't given here. A pair of members is compared in the methods that have both. The methods disagree on it if two put it in opposite orders, each by more than any stated margin, and it's otherwise too close to tell if one is within that margin. Signs are counted likewise. A percentage is null where the mean size is within the margin. Agreement between methods doesn't show that they're right.", "quantities": [{"quantity": "the top above the reactants, in eV", "methods_and_checks": ["Plane-wave PAW DFT. rev-vdW-DF2 made the structures and vibrations, from starts that learned potentials proposed, and r²SCAN+rVV10, optB88-vdW and RPBE are single points on those structures. optB88-vdW is close kin to rev-vdW-DF2, so their agreement shows little. RPBE has no dispersion, so it binds large fragments too weakly, to the slab and to each other. A star marks what is adsorbed. Energies are electronic, with no zero-point energy unless they say so. PET-MAD ran with D3 dispersion. A covered cell keeps its whole layer, and no barrier to getting through that is counted. Against 15 barriers of small molecules on Ru, Rh, Ir and NiAl, derived from measurements (three are those of functionals that match molecular beams, one of them RPBE), the mean absolute error was 0.41 eV (46% of the mean size) in rev-vdW-DF2, 0.50 (55%) in r²SCAN+rVV10, 0.35 (39%) in optB88-vdW and 0.16 (18%) in RPBE. On average rev-vdW-DF2 put the 7 from the gas 0.56 eV (77%) too low, the 5 splittings on the surface 0.29 eV (31%) too low and the 3 recombinations 0.28 eV (22%) too high. In rev-vdW-DF2, 29 differences between them of over 0.2 eV (0.87 on average) were 58% off, and 86% had the right sign. So rev-vdW-DF2 missed our pass mark (0.2 eV and 25%, with differences under 50% off and 85% right in sign). RPBE met it. Trends between faces are barely tested. No measured case had a halogen, a precursor or a large ligand, or was on Mo or a silicide. That check is of clean faces. Among spectators only two values were checked, water's binding among O on Ru and CO's barrier to burning among O on Rh (with 0.44 of a layer, against the measured 0.5), and the mean absolute error was 0.18 eV (20% of the mean size) in rev-vdW-DF2, 0.33 (37%) in r²SCAN+rVV10, 0.18 (21%) in optB88-vdW and 0.27 (30%) in RPBE. These are too few for a pass."], "members": [{"member": "O*, 8 in the cell, or 5.0 a nm²", "note": "On the lowest proposed path DFT found no saddle, and its products relaxed straight back to the reactants. The path may rise further, so the barrier is a lower bound for it.", "rev-vdW-DF2": 1.36, "r²SCAN+rVV10": 1.42, "optB88-vdW": 1.51, "RPBE": 1.72}, {"member": "O*, 12 in the cell, or 7.5 a nm²", "note": "Its own record lists doubts.", "rev-vdW-DF2": 1.5, "r²SCAN+rVV10": 1.68, "optB88-vdW": 1.52, "RPBE": 0.85}], "agreement": {"margin": 0.05, "all methods but RPBE": {"on_each_member's_sign": {"agree": 2, "disagree": 0}, "on_each_pair's_order": {"agree": 0, "disagree": 0, "too_close_to_tell": 1}}, "all methods": {"on_each_member's_sign": {"agree": 2, "disagree": 0}, "on_each_pair's_order": {"agree": 0, "disagree": 1}}, "r²SCAN+rVV10 against rev-vdW-DF2": {"on_each_member's_sign": {"agree": 2, "disagree": 0}, "on_each_pair's_order": {"agree": 1, "disagree": 0}, "mean_difference": 0.12, "mean_absolute_difference_as_percent_of_the_mean_size": 8.4, "mean_absolute_difference_in_changes_between_members_as_percent_of_their_mean_size": 85.7}, "optB88-vdW against rev-vdW-DF2": {"on_each_member's_sign": {"agree": 2, "disagree": 0}, "on_each_pair's_order": {"agree": 0, "disagree": 0, "too_close_to_tell": 1}, "mean_difference": 0.085, "mean_absolute_difference_as_percent_of_the_mean_size": 5.9, "mean_absolute_difference_in_changes_between_members_as_percent_of_their_mean_size": 92.9}, "RPBE against rev-vdW-DF2": {"on_each_member's_sign": {"agree": 2, "disagree": 0}, "on_each_pair's_order": {"agree": 0, "disagree": 1}, "mean_difference": -0.145, "mean_absolute_difference_as_percent_of_the_mean_size": 35.3, "mean_absolute_difference_in_changes_between_members_as_percent_of_their_mean_size": 721.4}}}]}